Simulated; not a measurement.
{"what": "Modifying a surface, as before an etch: added Cl, on bare cubic TaN(100)", "coverage": "6 Cl atoms in the cell, which is 7.8 per nm², or 3/4 for each (1×1) cell of the unreconstructed face", "series": "The coverage changes, through 1, 2, 4, 6, 8, 12 and 16 in the cell.", "method": "Plane-wave PAW DFT in our DFT code, with a smooth cutoff centred on 570 eV, a shifted 4×4 mesh, a dipole correction, and Gaussian smearing of 0.2 eV, extrapolated to zero. Slabs and gases were relaxed in r²SCAN+rVV10. RPBE and rev-vdW-DF2 are single points on the r²SCAN+rVV10 structures and lattice, and of those only rev-vdW-DF2 has dispersion. The cell keeps the untreated lattice, so a modified layer can be strained. Energies have no zero-point, thermal or spin–orbit terms, and none is a barrier. Each slab's energy had a search for lower electronic states, spin-polarised ones included. Each gas is the lowest of a few shapes, in each functional's own lowest spin, which needn't be the measured ground state.", "starting_surface": "Ta₃₂N₃₂, over 77.0 Å². The slab was cut from the bulk crystal, with 4 atomic layers. The lowest 2 are held at the bulk's places.", "search": "Basin hopping with short anneals, on the learned potentials PET-MAD-XS and PET-MAD-S (1.6), which have no spin, tried 6,937 structures, with the added atoms on the surface, in its bonds and beneath it. The lowest structures at a neighbouring coverage (after a further search) and with other added elements were also tried here, first on a learned potential. The surface's own atoms could move, but none was added or lost. A structure didn't count if a molecule had come off, if two like added atoms had bonded, if one lay among the held atoms, or if it stood over 6 Å above the starting top. DFT calculated 16 of them and relaxed 12, with PET-MAD-S choosing the optimiser's steps. DFT ranked them without spin, apart from the few that had a search for lower states, and then tried 6 of the others again with spin. The lowest in this cell needn't be the real surface's form, nor one that it can reach.", "known_errors": "This surface's values haven't been checked against measurements. On elemental metals, r²SCAN+rVV10 overbound 14 measured adatoms by a mean 12% of their bonds (0.41 eV), and RPBE erred by 5%. Against nine measured enthalpies of reactions among main-group gases, the bare electronic energies were off by a mean 2% (0.16 eV) in r²SCAN+rVV10, 8% in RPBE, 5% in rev-vdW-DF2 and 2% in HSE06. Against four of tungsten's fluorides, which also lack spin–orbit coupling, r²SCAN+rVV10 overbound by a mean 7% (0.9 eV). Removal energies haven't been checked against measurements, and aren't etch rates. They can jump by several eV between coverages, with how well the hole heals. Of about 1,600 whose remaining atoms another calculation also reached, a fifth were over 10% lower with the rest in its lowest known form. RPBE's removal energies can be far below the others'. In one test each on Si, TiN and HfO₂, relaxing the slabs in RPBE at its own volume raised them by 1, 5 and 19% (up to 0.65 eV), which closed under a fifth of that difference. A second search, twice as hard and from another seed, ended over 0.05 eV a cell above or below the first in 3 of 78 plain overlayers, and in 33 of 76 rebuilt layers. Those 33 differed by a median 3% of the mean reaction energy (0.04 eV), and four by over 10%. On the same structures and one k-point, VASP differed from our DFT code by a mean 0.7% in both 173 reaction energies (0.01 eV) and 100 removal energies (0.03 eV). We relaxed four structures on this face again in r²SCAN+rVV10, on a slab with two more free layers. That lowered their mean reaction energies by 1 to 6% (0.06 to 0.30 eV), and moved their changes of the work function by at most 8%. The thicker slab needn't be converged either.", "doubts": ["Some of these results are doubtful; see the notes after them."], "lowest_structure_in_r²SCAN+rVV10": "The added atoms lie on the surface, and break none of its back bonds.", "reaction_energies_eV (negative is downhill)": [{"reaction": "1/2 Cl₂(g) → Cl(surface)", "mean_from_the_starting_surface": {"r²SCAN+rVV10": -2.81, "RPBE": -2.08, "rev-vdW-DF2": -2.54}, "methods_on_its_sign": "they agree", "mean_from_4_to_6_in_the_cell": {"r²SCAN+rVV10": -2.41, "RPBE": -1.59, "rev-vdW-DF2": -2.23}}, {"reaction": "Cl(g) → Cl(surface)", "mean_from_the_starting_surface": {"r²SCAN+rVV10": -4.12, "RPBE": -3.37, "rev-vdW-DF2": -3.95}, "methods_on_its_sign": "they agree"}, {"reaction": "HCl(g) → Cl(surface) + 1/2 H₂(g)", "mean_from_the_starting_surface": {"r²SCAN+rVV10": -1.85, "RPBE": -1.17, "rev-vdW-DF2": -1.68}, "methods_on_its_sign": "they agree"}], "taking_off_an_atom": {"about": "The energy to take one atom of the surface into the gas, alone or with ligands from within 5 Å. PET-MAD-S ranked up to 12 unlike atoms that have enough within that reach, mostly with only their own and the nearest others, and DFT relaxed what the easiest of those left behind. That had no further search, so each value is an upper bound on its reaction's energy in this cell. A lone atom was taken from a modified site. Bonds and moves are net changes, since a like atom can drop into the hole. Only these products were tried.", "from_this_surface": [{"leaves_as": "TaCl(g)", "its_unpaired_electrons_in_r²SCAN+rVV10": 4, "energy_eV": {"r²SCAN+rVV10": 7.9, "RPBE": 6.02, "rev-vdW-DF2": 8.1}, "methods_on_the_sign": "they agree", "bonds_cut": {"Ta–N": 5}, "its_ligands": "It had 1 of its 1 ligand already.", "atoms_tried": 7, "largest_move_of_the_rest_Å": 0.41, "doubts": ["Some of these results are doubtful; see the notes after them."], "notes_on_the_results": {"doubts": ["It's magnetic in r²SCAN+rVV10 (1.9 μB over all atoms) but hardly or not at all in RPBE, so that may be r²SCAN's known excess of magnetism."]}}, {"leaves_as": "TaCl₅(g)", "its_unpaired_electrons_in_r²SCAN+rVV10": 0, "energy_eV": {"r²SCAN+rVV10": 5.38, "RPBE": 2.02, "rev-vdW-DF2": 4.95}, "methods_on_the_sign": "they agree", "bonds_cut": {"Ta–N": 5, "Ta–Cl": 4}, "its_ligands": "It had 1 of its 5 ligands, and took 4 from other atoms.", "atoms_tried": 6, "largest_move_of_the_rest_Å": 0.39, "doubts": ["Some of these results are doubtful; see the notes after them."], "notes_on_the_results": {"doubts": ["It's magnetic in r²SCAN+rVV10 (0.6 μB over all atoms) but hardly or not at all in RPBE, so that may be r²SCAN's known excess of magnetism."]}}], "from_the_starting_surface": [{"leaves_as": "Ta(g)", "its_unpaired_electrons_in_r²SCAN+rVV10": 3, "energy_eV": {"r²SCAN+rVV10": 9.05, "RPBE": 7.91, "rev-vdW-DF2": 9.18}, "methods_on_the_sign": "they agree", "bonds_cut": {"Ta–N": 5}, "atoms_tried": 1, "largest_move_of_the_rest_Å": 0.29}]}, "the_modified_layer": {"about": "All in r²SCAN+rVV10, as means over each group. For the surface's own atoms, two numbers are the values before and after the modification. Bonds are judged by distance. A back bond joins two of the starting surface's atoms, other than H and terminal groups, and counts as broken once it's 25% longer or another atom has gone into it. ICOHP (more negative for a stronger covalent bond, and not a bond energy) and the bond order ICOBI come from our DFT code's own, still provisional projection, and compare only between bonds of the same elements. Bader's charges are left out where their basins are in doubt. Löwdin's depend on the projection, and show only trends.", "added_atoms": [{"atoms": "6 Cl, bonded to 1 Ta", "height_over_those_Å": 2.29, "Bader_charge_e": -0.54, "Löwdin_charge_e": -0.22, "Cl–Ta": {"length_Å": 2.314, "ICOHP_eV": -5.63, "ICOBI": 0.93}}], "lowest_and_highest_added_atom_over_the_starting_top_Å": [2.13, 2.2], "mean_distance_to_the_nearest_like_added_atom_Å": {"Cl": 3.31}, "the_surface's_atoms": [{"atoms": "6 Ta, bonded to 1 Cl of the added atoms", "rise_Å": 0.22, "Bader_charge_e": [1.9, 2.23], "change_of_Löwdin_charge_e": 0.1, "back_bonds_an_atom": {"before": 5.0, "kept": 5.0}, "kept_back_bonds": {"to": "N", "length_Å": [2.189, 2.208], "ICOHP_eV": [-4.08, -3.77], "ICOBI": [0.57, 0.494]}}], "broken_back_bonds_in_the_cell": 0, "the_cell's_net_and_summed_absolute_moments_μB": {"after": [1.88, 1.8], "note": "1.8 of that last sum lies on the held atoms at the slab's back, and not in the modified layer."}}, "levels_eV": {"work_function_before_and_after": {"r²SCAN+rVV10": [3.12, 5.97], "RPBE": [2.94, 5.71], "rev-vdW-DF2": [3.52, 6.01]}, "its_change": {"r²SCAN+rVV10": 2.85, "RPBE": 2.77, "rev-vdW-DF2": 2.49}}, "other_structures": {"others_that_r²SCAN+rVV10_relaxed_to_within_0.01_to_0.2_eV_a_cell": 2, "some_with_other_sites_or_bonds (which needn't be the next lowest)": [{"r²SCAN+rVV10_energy_above_this_one_eV_a_cell": 0.43, "added_atoms": "5 Cl bonded to 1 Ta; 1 Cl bonded to 2 Ta. Broken bonds of the surface's own: 1."}]}, "structure": {"about": "Relaxed in r²SCAN+rVV10, in Cartesian Å, and without its 32 deepest atoms.", "cell": [[8.774, 0.0, 0.0], [0.0, 8.774, 0.0], [0.0, 0.0, 26.0]], "added": ["Cl 6.56 2.22 10.98", "Cl 6.56 6.55 10.98", "Cl 0.34 4.33 10.97", "Cl 0.36 0.04 10.95", "Cl 4.05 4.42 10.92", "Cl 4.03 8.70 10.92"], "others": ["N 6.61 0.02 8.73", "N 8.75 6.56 8.72", "Ta 6.51 2.17 8.69", "Ta 6.59 6.64 8.69", "N 4.34 2.16 8.68", "Ta 0.06 4.44 8.67", "Ta 8.76 8.69 8.66", "Ta 4.45 0.04 8.63", "Ta 4.37 4.30 8.62", "N 6.59 4.39 8.57", "N 2.21 4.43 8.55", "N 8.77 2.21 8.53", "N 4.38 6.57 8.50", "N 2.19 0.02 8.46", "Ta 2.11 6.60 8.42", "Ta 2.18 2.26 8.41", "Ta 6.50 8.67 6.51", "Ta 0.11 6.66 6.50", "Ta 4.53 2.28 6.47", "N 8.68 4.48 6.43", "N 8.69 0.11 6.43", "N 6.71 6.44 6.43", "Ta 6.46 4.25 6.43", "N 6.74 2.09 6.43", "N 4.27 0.09 6.41", "Ta 0.14 2.30 6.41", "Ta 2.11 4.22 6.41", "N 4.29 4.50 6.41", "Ta 4.55 6.70 6.40", "Ta 2.08 8.60 6.37", "N 2.35 6.40 6.36", "N 2.34 2.00 6.35"]}, "notes_on_the_results": {"doubts": ["It's magnetic in r²SCAN+rVV10 (1.8 μB over all atoms) but hardly or not at all in RPBE, so that may be r²SCAN's known excess of magnetism."]}, "run_times": ["r²SCAN+rVV10 relaxation of the starting surface in our DFT code, with other functionals' single points (64 atoms): 1,971 s on 16 vCPUs (AMD EPYC).", "r²SCAN+rVV10 relaxations of a gas in our DFT code, with other functionals' single points, 7 runs (1 to 6 atoms): 29 to 3,354 s each on 8 vCPUs (AMD EPYC).", "relaxations with the treatment undone, on the learned potential PET-MAD-S (1.6): 31 s on 32 vCPUs (AMD EPYC 9755).", "r²SCAN+rVV10 relaxations of the surfaces that products leave behind, in our DFT code, with other functionals' single points, 2 runs (63 to 64 atoms): 1,240 to 19,371 s each on 32 vCPUs (AMD EPYC, Intel Xeon).", "basin hopping on the learned potentials PET-MAD-XS and PET-MAD-S (1.6), 3 runs (70 atoms): 859 to 1,176 s each on 16 vCPUs (AMD EPYC).", "r²SCAN+rVV10 relaxations of a coverage's candidates in our DFT code, with other functionals' single points, 2 runs (70 atoms): 5,589 to 8,039 s each on 32 vCPUs (AMD EPYC, Intel Xeon 6975P-C).", "relaxations with a learned potential, and not DFT (70 atoms): 2 s on one shared H100.", "a look for atoms to remove, on the learned potential PET-MAD-S (1.6): 46 s on 32 vCPUs (AMD EPYC 9755)."]}